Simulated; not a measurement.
{"formula": "CsCrSnSe4", "space_group": "Pm", "property": "Bader charges", "method": {"name": "r²SCAN+rVV10, with Bader's analysis of the density", "program": "our DFT code", "known_error": "In our tests on over 100 crystals, our DFT code's and VASP's mean charges of an element differed by 0.01 e in the median, and by about 0.3 e at most, in perchlorates, where our DFT code's match a calculation with all the electrons."}, "notes": ["A Bader charge is not an oxidation state: in a salt it's usually smaller, and in an alloy it also counts how the atoms share the space.", "Our own script averages the atoms' charges, and gives any maximum of the density on a bond between two like atoms of a non-metal or metalloid to those atoms.", "The values leave out spin–orbit coupling.", "The remaining notes are on the crystal's structure and ground state.", "Without a U, the gap in r²SCAN+rVV10 of a compound with moments on an open d shell can be several times too narrow.", "r²SCAN+rVV10 can choose the wrong magnetic order, or give one to a crystal that really has none."], "structure": {"cell": {"a": 6.485, "b": 3.845, "c": 8.824, "beta": 105.09}, "sites": [["Cs", "1a", 0, 0, 0], ["Cr", "1a", 0.1329, 0, 0.5044], ["Sn", "1b", 0.6348, 0.5, 0.5051], ["Se", "1a", 0.5135, 0, 0.6816], ["Se", "1a", 0.7506, 0, 0.3272], ["Se", "1b", 0.0431, 0.5, 0.6699], ["Se", "1b", 0.2276, 0.5, 0.3403]], "relaxed_in": "r²SCAN+rVV10", "starting_structure": "a calculated one, made by putting other elements into a structure from the Materials Project or the Crystallography Open Database and relaxing it with the learned potential PET-OMat"}, "values": {"mean_charges_e": {"Cs": 0.81, "Cr": 1.28, "Sn": 1.4, "Se": -0.87}, "mean_basin_volumes_Å3": {"Cs": 38.0, "Cr": 10.9, "Sn": 16.5, "Se": 33.0}}, "ground_state": {"method": "r²SCAN+rVV10", "program": "our DFT code", "energy_above_hull_meV_per_atom": 0, "magnetic_order": "antiferromagnetic"}, "notes_on_the_results": {"notes": ["The basins leave out 7% of the cell, where the density is under 0.001 electrons per bohr³."]}, "run_times": {"this_property": ["Our DFT code, r²SCAN+rVV10 single point with Bader charges (14 atoms, 84 k-points, spin-polarised): 55 s on 16 vCPUs (Intel Xeon)."]}}